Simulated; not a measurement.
{"material": "amorphous Sn₇₁Si₂₉ oxide", "nominal_atomic_percent": {"O": 66.67, "Si": 9.67, "Sn": 23.67}, "how_its_cells_were_made": "The learned potential PET-MAD-S 1.6 cooled 6 melts of about 102 atoms (starting temperature 3600 to 3800 K) at 80 to 84 K/ps, with its pressure corrected to DFT's, to 45% of their starting temperature, and then to 300 K in a few ps. VASP, in r²SCAN+rVV10 without spin, then relaxed each glass's atoms and volume at 0 K. Springs kept the hot anions from pairing. So fast a quench leaves more disorder than a real glass has, and the composition may really crystallise or unmix.", "cell": "Number 2 of 6. One cell's values scatter about the glass's.", "atoms_in_the_cell": {"O": 68, "Si": 10, "Sn": 24}, "structure": {"method": "A learned potential's quench, last relaxed in r²SCAN+rVV10 by our DFT code.", "cubic_cell_side_angstrom": 11.012, "positions_angstrom": {"O": [[5.02, 7.89, 7.75], [3.37, 9.1, 5.81], [10.67, 3.68, 10.23], [8.86, 8.23, 5.98], [5.29, 7.71, 10.53], [3.47, 5.18, 3.3], [1.78, 5.43, 9.66], [3.27, 5.67, 7.57], [0.03, 8.84, 4.61], [4.96, 6.3, 5.28], [7.31, 9.5, 7.72], [4.29, 10.45, 7.96], [2.18, 1.22, 1.29], [6.29, 9.97, 10.02], [8.48, 2.19, 5.9], [5.18, 4.0, 8.17], [6.4, 9.19, 1.99], [2.59, 8.49, 8.24], [10.8, 0.01, 2.9], [9.66, 9.67, 9.36], [1.25, 4.69, 1.46], [0.67, 5.02, 7.19], [0.86, 7.78, 9.81], [4.52, 5.07, 10.36], [10.45, 6.53, 0.37], [6.25, 8.59, 5.47], [5.11, 0.38, 1.42], [4.72, 10.71, 4.16], [5.99, 4.18, 3.5], [2.32, 9.9, 3.33], [4.73, 1.84, 9.76], [9.8, 1.12, 8.29], [3.87, 2.64, 2.74], [7.99, 7.82, 10.72], [2.68, 3.08, 10.71], [0.24, 2.54, 2.57], [4.15, 3.5, 5.26], [0.6, 9.37, 0.67], [1.11, 3.83, 4.93], [9.51, 4.68, 5.81], [1.21, 7.24, 2.32], [3.29, 6.99, 0.74], [3.41, 10.15, 10.87], [9.38, 8.57, 1.86], [7.78, 10.62, 5.39], [8.44, 3.33, 3.07], [5.77, 3.08, 0.76], [7.27, 1.53, 9.77], [0.31, 6.12, 4.63], [2.46, 2.71, 7.87], [9.59, 6.09, 8.93], [4.42, 8.17, 3.61], [10.42, 1.27, 0.31], [2.07, 1.11, 5.03], [7.19, 4.97, 10.61], [6.98, 6.41, 8.13], [6.29, 1.2, 7.04], [8.5, 5.69, 1.68], [0.18, 7.61, 6.96], [8.27, 3.61, 8.73], [10.48, 10.12, 6.85], [5.81, 6.14, 1.47], [0.99, 10.89, 8.94], [6.98, 4.77, 6.27], [8.0, 0.41, 2.22], [8.59, 3.09, 0.65], [7.0, 7.0, 3.65], [6.53, 1.65, 4.45]], "Si": [[10.45, 8.7, 6.07], [4.71, 6.35, 0.29], [5.66, 7.46, 4.43], [0.11, 4.93, 5.71], [3.66, 9.49, 4.24], [7.57, 9.18, 6.15], [3.88, 9.02, 7.36], [10.49, 10.68, 8.36], [4.36, 3.87, 3.69], [7.3, 1.1, 5.82]], "Sn": [[5.82, 0.43, 8.76], [1.56, 0.89, 3.17], [6.73, 8.16, 9.1], [1.56, 5.48, 3.28], [8.55, 5.19, 7.53], [4.05, 1.99, 0.79], [9.45, 1.69, 2.12], [2.48, 2.75, 5.97], [3.23, 4.13, 9.03], [9.95, 8.44, 10.85], [7.04, 4.31, 1.68], [1.43, 6.43, 0.38], [9.22, 5.12, 10.68], [1.46, 6.67, 8.07], [6.32, 3.37, 9.75], [6.28, 0.15, 3.07], [5.09, 9.54, 0.54], [7.59, 7.5, 1.83], [5.26, 5.8, 7.13], [7.61, 3.62, 4.81], [0.24, 9.03, 2.7], [0.9, 2.79, 0.6], [1.86, 9.52, 9.96], [9.23, 2.12, 9.85]]}}, "density": {"method": "The volume that VASP's r²SCAN+rVV10 gave after the learned potential's quench.", "known_error": "It was 4% from the measured density (root mean square) in 45 oxide glasses and dense films.", "g_per_cm3": 5.24}, "thermal_conductivity": {"method": "Calculated by the harmonic theory of Allen and Feldman, in r²SCAN+rVV10 without spin, by our plane-wave PAW DFT code. That relaxed the cell's atoms again at its volume, to 0.003 eV/Å, and found its force constants by perturbation theory, at 500 eV and Γ. They were interpolated to 4×4×4 wavevectors, with the long-ranged forces of the Born charges. A mode's diffusivity sums its couplings to the others by the heat flux, and we gave that sum's delta function a Gaussian's standard deviation of 1.2 meV, which is four spacings of the lower half of the modes. The modes have Bose–Einstein statistics, and the structure is frozen at every temperature. Anharmonicity, the long free paths of sound waves, any electrons' heat and a film's interfaces are left out.", "known_error": "It usually reads low, and it failed its check on films. For about 55 bulk oxide glasses at room temperature, it gave a median 0.8 of the measured value, and 0.65 to 1.1 for eight in ten. About a quarter of those were measured as diffusivities, which we multiplied by our own heat capacities. For 19 oxide and nitride films the median was 0.8 too, but that range was 0.5 to 1.6, and it predicted the changes between one laboratory's films no better than assuming none. In–Zn and In–Ga–Zn oxides read 0.45 to 0.75, and no oxide of Hf or Zr could be checked. Other temperatures are nearly unchecked, and the cold values can be much lower still, as Si₃N₄'s was at 100 K.", "at_300_k_w_per_m_k": 0.666, "along_x_y_and_z_at_300_k_w_per_m_k": [0.696, 0.61, 0.691], "by_temperature_w_per_m_k": {"100 K": 0.38, "150 K": 0.495, "200 K": 0.573, "250 K": 0.627, "300 K": 0.666, "400 K": 0.715, "500 K": 0.744, "600 K": 0.761}}, "dielectric_response": {"method": "Perturbation theory in r²SCAN+rVV10 by our DFT code, on a shifted 2×2×2 mesh, with the ions' part from the harmonic modes at Γ. One soft mode can dominate that part in a cell.", "known_error": "These weren't themselves checked against measurements. In 356 oxide cells both constants were a median 2% above those of a method in VASP, whose static constant erred by about 25% against measured oxides. That one was 1.6 to 1.8 times too high for five of nine films with much La or Zr, and only 0.4 to 0.6 of the four highest measured constants, those of Nb₂O₅, SrTa₂O₆, LaLuO₃ and a bismuth borate.", "electronic_dielectric_constant": 3.53, "static_dielectric_constant": 10.9, "mean_born_charges_e": {"O": -1.9, "Si": 3.41, "Sn": 3.96}}, "run_times": ["r²SCAN+rVV10 relaxation, perturbation theory with a field and Allen–Feldman sums in our DFT code (102 atoms): 710 s on 16 vCPUs (AMD EPYC)."]}